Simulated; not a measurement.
{"formula": "RhAsSe", "space_group": "P2_13", "property": "infrared spectrum", "method": {"name": "r²SCAN, from the harmonic vibrations at Γ and the Born charges", "program": "dft", "known_error": "In our tests of r²SCAN on 200 measured infrared and Raman lines of 41 crystals, half of the frequencies were within 1.6% and nine in ten within 7%, soft ones worst, but no intensity was compared with a measurement."}, "notes": ["By symmetry, the optical modes are 3A + 3E, seen in Raman spectra alone; and 8T, seen in both Raman and infrared spectra.", "Only a few kinds of bond are examined in naming a mode's motion, so it may also stretch others.", "The lines are at their harmonic, transverse frequencies. Stability away from Γ wasn't calculated. Intensities are areas, averaged over directions and for a mole of the formula as it's written. A relative one has the largest as 100, and is null where symmetry forbids the line. Only the main shares of the kinetic energy are given."], "structure": {"cell": {"a": 5.969}, "sites": [["Rh", "4a", 0.005, 0.005, 0.005], ["As", "4a", 0.6182, 0.6182, 0.6182], ["Se", "4a", 0.3828, 0.3828, 0.3828]], "relaxed_in": "r²SCAN", "starting_structure": "a calculated one from the Materials Project"}, "values": {"infrared_active_lines": 8, "strongest_line_cm-1": 274, "its_intensity_km_per_mol": 405, "total_intensity_km_per_mol": 686, "highest_polar_longitudinal_frequency_cm-1": 290, "lines": [{"frequency_cm-1": 129, "symmetry": "A", "relative_intensity": null, "raman_active": true, "kinetic_energy": "Se 35%, As 34%, Rh 31%"}, {"frequency_cm-1": 129, "symmetry": "T", "relative_intensity": 6, "raman_active": true, "kinetic_energy": "Rh 38%, Se 33%, As 29%"}, {"frequency_cm-1": 144, "symmetry": "E", "relative_intensity": null, "raman_active": true, "kinetic_energy": "Rh 48%, Se 29%, As 23%"}, {"frequency_cm-1": 195, "symmetry": "T", "relative_intensity": 26, "raman_active": true, "kinetic_energy": "Se 42%, Rh 35%, As 23%"}, {"frequency_cm-1": 201, "symmetry": "E", "relative_intensity": null, "raman_active": true, "kinetic_energy": "Se 58%, As 39%"}, {"frequency_cm-1": 205, "symmetry": "T", "relative_intensity": 0, "raman_active": true, "kinetic_energy": "Rh 73%, Se 23%"}, {"frequency_cm-1": 208, "symmetry": "A", "relative_intensity": null, "raman_active": true, "kinetic_energy": "Rh 69%, As 16%"}, {"frequency_cm-1": 208, "symmetry": "T", "relative_intensity": 3, "raman_active": true, "kinetic_energy": "As 50%, Se 40%"}, {"frequency_cm-1": 231, "symmetry": "T", "relative_intensity": 1, "raman_active": true, "kinetic_energy": "Se 62%, Rh 23%"}, {"frequency_cm-1": 246, "symmetry": "T", "relative_intensity": 0, "raman_active": true, "kinetic_energy": "As 59%, Rh 27%", "motion": "stretches Rh–As"}, {"frequency_cm-1": 246, "symmetry": "A", "relative_intensity": null, "raman_active": true, "kinetic_energy": "Se 50%, As 50%", "motion": "stretches As–Se"}, {"frequency_cm-1": 251, "symmetry": "E", "relative_intensity": null, "raman_active": true, "kinetic_energy": "Rh 49%, As 37%", "motion": "stretches Rh–As"}, {"frequency_cm-1": 267, "symmetry": "T", "relative_intensity": 33, "raman_active": true, "kinetic_energy": "As 54%, Se 42%", "motion": "stretches As–Se"}, {"frequency_cm-1": 274, "symmetry": "T", "relative_intensity": 100, "raman_active": true, "kinetic_energy": "Rh 51%, As 37%", "motion": "stretches Rh–As"}]}, "ground_state": {"method": "r²SCAN", "program": "dft", "energy_above_hull_meV_per_atom": 10, "magnetic_order": "none"}, "notes_on_the_results": {"notes": ["The Born charges, as means over directions and each element's atoms, are −3.23 for Rh, 2.91 for As and 0.32 for Se. A line's dipole needn't follow from the mean Born charges, since their principal values run from −4.75 to −2.48 for Rh and from 0.04 to 0.89 for Se. A flat surface's strongest phonon polariton, at which the permittivity is −1, lies at 289 cm⁻¹.", "The remaining notes are on the crystal's structure and ground state.", "The crystal lies 10 meV per atom above another structure of this formula, one from Alexandria in space group Pca2_1.", "At its size, the gap in r²SCAN is typically 20 to 40% too narrow, by our tests, and can be under half the real one."]}, "run_times": {"this_property": ["r²SCAN DFPT Γ-point phonons, permittivity and Born charges with their ground state (12 atoms, 5×5×5 k-mesh, further k-points of its own for the field's response): 63 s on 16 vCPUs (AMD EPYC)."]}}